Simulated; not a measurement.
{"material": "amorphous Si₀.₆Mg₀.₄O₁.₁₆N₀.₂₉ on monolayer MoS₂", "family": "amorphous insulators on monolayer channels", "design": {"channel": "MoS2", "host": "Si", "guest": "Mg", "share": 0.4, "nitrogen": 0.2}, "what": "one cell of amorphous Si₀.₆Mg₀.₄O₁.₁₆N₀.₂₉", "formula": "Mg20N14O59Si30", "method": "Quenched from the melt with the learned potential PET-MAD, which also gave the vibrations, and relaxed with its cell in r²SCAN (our DFT code). The gap with vibrations is from one snapshot, so its difference from the gap at rest is noisy. A gap is at Γ. It passes over one filled level for every 20 anions, and up to as many empty ones that are spread over fewer than ten atoms. The optical permittivity is from r²SCAN in VASP.", "check_against_measurements": {"summary": "This method failed its check, against 20 barriers for holes by photoemission on MoS₂ and WS₂ of one or more layers. A change of insulator was 1.31 eV off (root mean square), where 0.5 was allowed and predicting no change gives 1.28. The values were 1.0 eV off, and the worst, one each of TiO₂ and ZnO, 2.5 eV. Three changes of channel on silica were 0.95 eV off, against 0.57. Six conduction edges by internal photoemission were from 0.4 eV too low to 1.4 eV too high. These figures are from before hydrogen was tethered to the anions in the melt. The channel's gap, which the barrier for electrons subtracts, is unchecked, as are the density, the permittivity and the bonds.", "properties": {}}, "caveats": ["By our own rule, a cell is partly crystallised if its cations' strongest Bragg peak is over half a perfect crystal's. Glassy ones have 0.15 to 0.4 of it, and some lie between.", "The hybrid's gaps of these glasses can miss those of real films by about 2 eV either way. Silica's is 9.9 eV against a measured 8.9 (Afanas'ev and Stesmans, 2000)."], "quench_ps": 13.8, "partly_crystallised": false, "density_g_cm3": 2.531, "optical_permittivity_zz": 2.568, "gap_ev": {"r2scan": 3.787, "hse06": 4.72, "dielectric_dependent_pbe0": 6.709, "dielectric_dependent_pbe0_with_vibrations": 6.425}, "cations": {"Mg": {"anions_around": 4.3, "median_bond_angstrom": 2.043}, "Si": {"anions_around": 4.0, "median_bond_angstrom": 1.655}}, "largest_force_left_ev_angstrom": 0.021, "structure_from_learned_potential": {"lattice_angstrom": [[11.781, 0.0, 0.0], [0.0, 11.781, 0.0], [0.0, 0.0, 11.781]], "sites_fractional": [["O", 0.4217, 0.6316, 0.3205], ["O", 0.2526, 0.9065, 0.547], ["N", 0.3347, 0.0271, 0.0755], ["O", 0.9673, 0.4243, 0.2635], ["Mg", 0.3907, 0.4938, 0.4245], ["O", 0.9633, 0.5913, 0.9342], ["Mg", 0.0158, 0.6195, 0.5895], ["O", 0.277, 0.7515, 0.7521], ["Mg", 0.1964, 0.2014, 0.3242], ["O", 0.0817, 0.8975, 0.4083], ["O", 0.0788, 0.6304, 0.2209], ["O", 0.8988, 0.9873, 0.2828], ["Si", 0.8684, 0.7947, 0.6993], ["N", 0.8754, 0.4962, 0.7391], ["Mg", 0.6299, 0.7735, 0.7162], ["N", 0.8445, 0.0301, 0.5064], ["Mg", 0.1851, 0.7535, 0.2029], ["Mg", 0.9119, 0.3767, 0.6055], ["Mg", 0.4258, 0.9138, 0.552], ["Mg", 0.8635, 0.008, 0.6793], ["Si", 0.4116, 0.7232, 0.7421], ["Si", 0.7332, 0.2643, 0.0266], ["Si", 0.9198, 0.1076, 0.9506], ["Si", 0.0875, 0.4919, 0.2206], ["O", 0.8481, 0.7444, 0.8268], ["Mg", 0.1525, 0.3142, 0.0148], ["Si", 0.0123, 0.8836, 0.0499], ["O", 0.1744, 0.4615, 0.3288], ["Mg", 0.9375, 0.7347, 0.2297], ["O", 0.8806, 0.2738, 0.7564], ["N", 0.8105, 0.1983, 0.3343], ["Si", 0.7022, 0.2772, 0.2961], ["O", 0.5905, 0.5598, 0.0941], ["N", 0.0708, 0.8733, 0.1849], ["Si", 0.6636, 0.4912, 0.4482], ["O", 0.6439, 0.1315, 0.7388], ["Si", 0.9953, 0.519, 0.8211], ["Mg", 0.7644, 0.3806, 0.8065], ["O", 0.5086, 0.036, 0.4592], ["O", 0.4075, 0.5872, 0.7072], ["O", 0.7685, 0.4875, 0.5438], ["O", 0.3502, 0.0829, 0.5909], ["Si", 0.0409, 0.9628, 0.2912], ["Si", 0.7896, 0.5753, 0.6577], ["N", 0.5196, 0.9925, 0.2174], ["O", 0.6816, 0.2585, 0.1555], ["O", 0.9469, 0.2341, 0.5187], ["N", 0.7203, 0.4189, 0.3296], ["O", 0.8635, 0.6092, 0.319], ["O", 0.1399, 0.7137, 0.548], ["O", 0.86, 0.2047, 0.0419], ["Mg", 0.2733, 0.0479, 0.8967], ["Si", 0.447, 0.2753, 0.2912], ["O", 0.6229, 0.9558, 0.8801], ["O", 0.2577, 0.4902, 0.5284], ["O", 0.9812, 0.8727, 0.6988], ["O", 0.4739, 0.8455, 0.3904], ["O", 0.8079, 0.4981, 0.137], ["N", 0.7144, 0.3897, 0.9667], ["Si", 0.5536, 0.9595, 0.3485], ["O", 0.7342, 0.2328, 0.5538], ["Si", 0.6907, 0.0734, 0.8567], ["Si", 0.2244, 0.028, 0.6169], ["Si", 0.4212, 0.9318, 0.1323], ["O", 0.0403, 0.3937, 0.8712], ["Si", 0.0809, 0.2208, 0.561], ["O", 0.5756, 0.2316, 0.3293], ["Mg", 0.79, 0.6905, 0.4391], ["O", 0.2811, 0.2098, 0.9625], ["O", 0.0283, 0.4733, 0.5159], ["N", 0.8601, 0.6869, 0.6017], ["O", 0.6856, 0.936, 0.365], ["N", 0.8317, 0.06, 0.8512], ["O", 0.8669, 0.8158, 0.3855], ["O", 0.3607, 0.8148, 0.195], ["Si", 0.388, 0.7612, 0.3227], ["O", 0.4489, 0.4115, 0.2891], ["Mg", 0.1343, 0.8485, 0.7874], ["Si", 0.1488, 0.4363, 0.4625], ["Si", 0.8724, 0.6947, 0.953], ["Si", 0.4984, 0.8922, 0.8939], ["O", 0.1475, 0.2941, 0.4609], ["N", 0.362, 0.2095, 0.3863], ["O", 0.4784, 0.7919, 0.638], ["Mg", 0.5512, 0.5445, 0.2547], ["Si", 0.63, 0.2348, 0.6463], ["O", 0.5425, 0.4584, 0.5048], ["Mg", 0.9218, 0.1396, 0.2132], ["O", 0.6628, 0.6064, 0.7004], ["N", 0.9058, 0.7838, 0.0567], ["Mg", 0.5777, 0.6964, 0.9939], ["O", 0.4302, 0.2263, 0.1566], ["O", 0.1292, 0.0925, 0.542], ["O", 0.629, 0.3547, 0.7128], ["Mg", 0.5398, 0.4934, 0.6705], ["Si", 0.3117, 0.1677, 0.0916], ["O", 0.7564, 0.8732, 0.6793], ["Mg", 0.2389, 0.6007, 0.6655], ["O", 0.6539, 0.1583, 0.9703], ["N", 0.0974, 0.2737, 0.6867], ["Si", 0.712, 0.5116, 0.0418], ["O", 0.0881, 0.5806, 0.7397], ["O", 0.0743, 0.0956, 0.2901], ["Si", 0.0121, 0.2753, 0.7965], ["O", 0.2098, 0.225, 0.1622], ["Si", 0.4306, 0.1503, 0.4955], ["O", 0.1018, 0.8755, 0.9466], ["O", 0.4953, 0.8602, 0.0334], ["O", 0.4028, 0.9676, 0.8424], ["Si", 0.8225, 0.9434, 0.3947], ["N", 0.5105, 0.754, 0.8477], ["O", 0.7427, 0.6317, 0.9726], ["Si", 0.8438, 0.4864, 0.2687], ["Mg", 0.5644, 0.1299, 0.1254], ["O", 0.1286, 0.4433, 0.104], ["O", 0.1947, 0.0058, 0.7457], ["O", 0.2575, 0.7707, 0.3702], ["Si", 0.8305, 0.1666, 0.4727], ["O", 0.6463, 0.6166, 0.3961], ["O", 0.0303, 0.1798, 0.9012], ["O", 0.5117, 0.2248, 0.5768], ["O", 0.9635, 0.0211, 0.0493], ["Si", 0.1727, 0.8187, 0.472]]}, "structure_after_r2scan": {"lattice_angstrom": [[11.645, -0.005, -0.131], [-0.005, 11.94, -0.117], [-0.131, -0.117, 11.65]], "sites_fractional": [["O", 0.416, 0.6353, 0.3141], ["O", 0.252, 0.905, 0.5494], ["N", 0.334, 0.029, 0.0649], ["O", 0.9638, 0.4228, 0.2417], ["Mg", 0.3852, 0.4976, 0.4207], ["O", 0.9658, 0.5946, 0.9376], ["Mg", 0.0135, 0.6168, 0.5817], ["O", 0.2782, 0.7524, 0.7512], ["Mg", 0.1946, 0.1998, 0.3237], ["O", 0.0752, 0.8938, 0.4135], ["O", 0.0784, 0.6267, 0.2159], ["O", 0.8973, 0.9836, 0.2823], ["Si", 0.8687, 0.7939, 0.7004], ["N", 0.8744, 0.4965, 0.7423], ["Mg", 0.631, 0.7697, 0.7073], ["N", 0.8467, 0.028, 0.5074], ["Mg", 0.1834, 0.7489, 0.1905], ["Mg", 0.9005, 0.3753, 0.6041], ["Mg", 0.4271, 0.9176, 0.5571], ["Mg", 0.8669, 0.0042, 0.6802], ["Si", 0.4133, 0.724, 0.7372], ["Si", 0.7376, 0.2657, 0.033], ["Si", 0.9252, 0.1096, 0.9547], ["Si", 0.0888, 0.4902, 0.2147], ["O", 0.8481, 0.7454, 0.8276], ["Mg", 0.1519, 0.3119, 0.0126], ["Si", 0.0086, 0.8799, 0.052], ["O", 0.1677, 0.4573, 0.3309], ["Mg", 0.9354, 0.7292, 0.2342], ["O", 0.8835, 0.2773, 0.7564], ["N", 0.8117, 0.1931, 0.336], ["Si", 0.7052, 0.2758, 0.2993], ["O", 0.5831, 0.5617, 0.0855], ["N", 0.0715, 0.8704, 0.1872], ["Si", 0.663, 0.489, 0.444], ["O", 0.6434, 0.1303, 0.7368], ["Si", 0.9975, 0.5218, 0.8227], ["Mg", 0.7693, 0.3832, 0.8146], ["O", 0.506, 0.0376, 0.4609], ["O", 0.4089, 0.5881, 0.7081], ["O", 0.7658, 0.4858, 0.5455], ["O", 0.3478, 0.0838, 0.5914], ["Si", 0.0407, 0.9589, 0.2941], ["Si", 0.7883, 0.5747, 0.6603], ["N", 0.5148, 0.9956, 0.216], ["O", 0.6793, 0.2554, 0.158], ["O", 0.9477, 0.2324, 0.5244], ["N", 0.7277, 0.4153, 0.33], ["O", 0.8852, 0.599, 0.348], ["O", 0.1395, 0.7103, 0.5438], ["O", 0.863, 0.2009, 0.0512], ["Mg", 0.2871, 0.0588, 0.8856], ["Si", 0.4466, 0.2767, 0.293], ["O", 0.6287, 0.9623, 0.8876], ["O", 0.2567, 0.4884, 0.5306], ["O", 0.9826, 0.8706, 0.6992], ["O", 0.4728, 0.8484, 0.3878], ["O", 0.7976, 0.5398, 0.1551], ["N", 0.7305, 0.3934, 0.9816], ["Si", 0.5496, 0.9621, 0.3479], ["O", 0.7352, 0.2319, 0.5559], ["Si", 0.6942, 0.0772, 0.8563], ["Si", 0.222, 0.0271, 0.6168], ["Si", 0.4172, 0.9334, 0.1268], ["O", 0.0444, 0.3982, 0.8711], ["Si", 0.0836, 0.2184, 0.5656], ["O", 0.5769, 0.2378, 0.3354], ["Mg", 0.7867, 0.69, 0.4404], ["O", 0.2851, 0.214, 0.9599], ["O", 0.025, 0.4649, 0.5205], ["N", 0.8571, 0.6847, 0.6038], ["O", 0.6825, 0.9383, 0.3653], ["N", 0.8364, 0.0646, 0.8506], ["O", 0.858, 0.8128, 0.3797], ["O", 0.3572, 0.8172, 0.1892], ["Si", 0.3852, 0.7645, 0.3181], ["O", 0.4442, 0.4115, 0.2864], ["Mg", 0.1361, 0.8479, 0.7893], ["Si", 0.1458, 0.4309, 0.4656], ["Si", 0.8711, 0.6951, 0.954], ["Si", 0.504, 0.8965, 0.8892], ["O", 0.1478, 0.2912, 0.4648], ["N", 0.3613, 0.2106, 0.3856], ["O", 0.4758, 0.7857, 0.6277], ["Mg", 0.5411, 0.545, 0.2462], ["Si", 0.6313, 0.2354, 0.6489], ["O", 0.5409, 0.4605, 0.5005], ["Mg", 0.9233, 0.1341, 0.2157], ["O", 0.6602, 0.6051, 0.7002], ["N", 0.8982, 0.7847, 0.0613], ["Mg", 0.576, 0.6985, 0.9887], ["O", 0.4291, 0.2244, 0.1575], ["O", 0.1269, 0.0905, 0.5395], ["O", 0.632, 0.3544, 0.7178], ["Mg", 0.5385, 0.4903, 0.6695], ["Si", 0.3095, 0.1671, 0.0892], ["O", 0.7562, 0.8727, 0.6778], ["Mg", 0.2383, 0.5999, 0.6678], ["O", 0.6566, 0.1659, 0.9667], ["N", 0.1087, 0.2629, 0.696], ["Si", 0.7124, 0.5198, 0.0462], ["O", 0.0874, 0.5825, 0.7398], ["O", 0.0761, 0.0895, 0.2941], ["Si", 0.0164, 0.2773, 0.799], ["O", 0.2041, 0.2195, 0.1593], ["Si", 0.4277, 0.1512, 0.4969], ["O", 0.0956, 0.86, 0.9486], ["O", 0.4918, 0.8626, 0.0283], ["O", 0.4119, 0.9718, 0.828], ["Si", 0.821, 0.9415, 0.3934], ["N", 0.5161, 0.7608, 0.8408], ["O", 0.7408, 0.6299, 0.9663], ["Si", 0.8473, 0.4905, 0.2757], ["Mg", 0.5622, 0.1282, 0.1212], ["O", 0.1432, 0.4438, 0.1018], ["O", 0.1933, 0.0054, 0.7468], ["O", 0.2549, 0.7743, 0.3666], ["Si", 0.8317, 0.1624, 0.4757], ["O", 0.6469, 0.6105, 0.3861], ["O", 0.0324, 0.1892, 0.911], ["O", 0.5094, 0.227, 0.5802], ["O", 0.9688, 0.0196, 0.0493], ["Si", 0.1712, 0.8161, 0.472]]}, "run_times": ["r²SCAN and HSE06 on the channel in our DFT code, 2 runs (3 to 12 atoms): 8 to 30 s each on 16 vCPUs (AMD EPYC, Intel Xeon).", "melt, quench and vibrations of the glass with PET-MAD, 6 runs (123 atoms): 1,501 to 3,233 s each on 4 vCPUs (AMD EPYC, Intel Xeon).", "r²SCAN relaxation of the glass in our DFT code, 6 runs (123 atoms): 155 to 397 s each on 16 vCPUs (AMD EPYC).", "levels of the glass in our DFT code, once with HSE06 and twice with dielectric-dependent PBE0, 6 runs (123 atoms): 202 to 464 s each on 16 vCPUs (AMD EPYC, Intel Xeon).", "melt and quench of the film with PET-MAD, 16 runs (147 atoms): 1,793 to 3,289 s each on 4 vCPUs (AMD EPYC).", "relaxation of the sheet on the film with PET-MAD and D3, 16 runs (183 atoms): 281 to 865 s each on 4 vCPUs (AMD EPYC, Intel Xeon).", "r²SCAN+rVV10 relaxation of the stack in our DFT code, 16 runs (183 atoms): 48 to 114 s each on 16 vCPUs (AMD EPYC)."]}